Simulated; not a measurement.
{"title": "Br* + H* → HBr(g), at facing atoms of two dimer rows (Si–Br and Ge–H) on otherwise H-covered Si(001)-2×1", "sort": "recombinative desorption", "process": "epitaxy on Si from the vapour, or its doping, pretreatment or contamination", "equation": "Br* + H* → HBr(g)", "surface": "H-covered Si(001)-2×1: rows of dimers, eight to a cell. Each dangling bond bears H, except at the reacting site. The site is facing atoms of two dimer rows (Si and Ge), of which the first bears Br and the second H. In the equation, * marks a group on the surface.", "series": [{"series": "recombinative desorption, as the reaction changes (crystal: Si; face: (001)-2×1; cover of the other sites: H; site: facing atoms of two dimer rows; site's atoms: Si and Ge)", "what_changes": "the reaction", "here": "Br* + H* → HBr(g), at facing atoms of two dimer rows (Si–Br and Ge–H)"}, {"series": "recombinative desorption, as the site changes (reaction: Br* + H* → HBr(g); crystal: Si; face: (001)-2×1; cover of the other sites: H; site's atoms: Si and Ge)", "what_changes": "the site", "here": "at facing atoms of two dimer rows (Si–Br and Ge–H)"}, {"series": "recombinative desorption, as the site's atoms change (reaction: Br* + H* → HBr(g); crystal: Si; face: (001)-2×1; cover of the other sites: H; site: facing atoms of two dimer rows)", "what_changes": "the site's atoms", "here": "at facing atoms of two dimer rows (Si–Br and Ge–H)"}, {"series": "recombinative desorption, as the cover of the other sites changes (reaction: Br* + H* → HBr(g); crystal: Si; face: (001)-2×1; at facing atoms of two dimer rows (Si–Br and Ge–H))", "what_changes": "the cover of the other sites", "here": "H"}], "method": {"slab": "The slab has 7 atomic layers, and was built at the bulk's r²SCAN+rVV10 lattice constants. Its lowest two layers are held, as is the underside's ending of H. The top's reconstruction and cover were chosen, and weren't tested against others. For this record DFT relaxed all but the 64 held atoms of the slab's 160 (GeSi₁₁₁H₄₇Br), in a periodic cell of 15.37 by 15.37 Å at 90° (2.36 nm²) that is 25 Å high. Any DFT that went into making the slab beforehand, as for its lattice constants, was done in our DFT code, another plane-wave PAW code.", "dft": "Plane-wave PAW DFT in VASP 6.6.1, with a cutoff of 500 eV, the single k-point (0.25, 0.25), Gaussian smearing of 0.02 eV and a dipole correction. Each gas is one molecule in a box, at the same cutoff. The PAW datasets are VASP's Br_GW, Ge_d, H_GW and Si, whose projectors are applied in real space on slabs. Structures were converged on r²SCAN+rVV10's own forces, to 0.03 eV/Å unless a doubt says otherwise, by our optimiser, in which a learned potential only chooses the next point. Each energy is then a single point from a fresh start, with its total moment held at a whole number. Where a closed shell on a slab had orbitals that polarise easily, or a narrow gap, a start with opposed moments was tried too, and a triplet if that won, if the gap was narrow or, in r²SCAN+rVV10, if one atom had filled and empty levels close together. A molecule with a small gap was tried at other total moments. Other methods began from r²SCAN+rVV10's moments, and on a slab kept an open shell's total. The lowest state is given, and that search can miss a lower one. The values in HSE06-D3(BJ), rev-vdW-DF2 and RPBE are such single points on r²SCAN+rVV10's structures, and not those methods' own minima or saddles. RPBE has no dispersion term, so can put a state that dispersion binds, as it does a large adsorbed molecule, far too high. Short launches in RPBE start each run, seed its spins, and print the charges of r²SCAN+rVV10's orbitals, which they then hold still. Their energies and forces, of which VASP can warn, aren't used.", "search": "Paths were searched with the potential PET-MAD (PET-MAD-S 1.6, learned from r²SCAN without spin), with D3(BJ) added. From 1 choice of reacting atoms it relaxed 80 poses with the bonds half made, tried to climb from 1 of them to saddles, and drove the bonds from 10 other starts, and found 10 paths, repeats included. One of the lowest paths was then tried in DFT. A lower path, or another reaction altogether, may exist.", "zero_point_terms": "They are harmonic, from the vibrations of 12 atoms at and around the reacting bonds, with all the others held. Each is for r²SCAN+rVV10's own states, and needn't suit a method whose value is between others. DFT's are from central differences of 0.03 Å, which soften the turning of an X–H, so that a free H₂'s or HF's reads up to about 200i cm⁻¹. "}, "known_errors": ["This sort of step missed our check against measurements. Against 6 measured barriers to the desorption of H₂ from Si, Ge and diamond, and of HCl and HBr from Ge, with zero-point terms added and the lowest of our mechanisms for each, r²SCAN+rVV10 was off by 0.33 eV on average (15% of their mean size), and too high in 4. On the same structures the error was 0.34 eV (15%) in HSE06-D3(BJ), 0.43 eV (19%) in rev-vdW-DF2, 0.49 eV (21%) in RPBE. Of 8 differences over 0.3 eV between those cases, r²SCAN+rVV10 had the right sign in 8, and was off by 0.63 eV (39%) on average. Most of the references rest on desorption peaks with an assumed prefactor, and are uncertain by about 15%. The largest misses, on diamond, are each for one mechanism. These checks, and any counts of repeated searches, are from calculations in our DFT code, another code. On our DFT code's structures for 81 cases, VASP's barriers and energies differed from that code's by a mean 0.016 eV in r²SCAN+rVV10 (1.4% of their mean size), by 0.009 eV or less in HSE06-D3(BJ) and RPBE (under 1%), and by 0.031 eV in rev-vdW-DF2 (3%). In the 38 quickest of 64 cases that were repeated whole, r²SCAN+rVV10's values differed by a median 0.013 eV (1%). But three of those searches ended with another path or site, and had values up to fourfold, or 1.5 eV, apart.", "In 94 random steps of this kind, a second search with two to four times the tries found a path more than 0.1 eV lower, or one with no barrier, in 6, where barriers averaged 1.0 eV. Six slower ones hadn't ended, and neither search can find a mechanism that wasn't among its routes.", "In our DFT code, a finer k-mesh moved barriers and reaction energies by under 0.01 eV on average (under 1%), and by 0.17 eV at most.", "Energies are electronic ones, extrapolated to no smearing, with no zero-point, thermal or entropy terms and no spin–orbit coupling. They hold for this slab and coverage, and the slab's size wasn't varied for this case."], "reacting_bonds": {"site_and_mechanism": "the two groups join and leave", "bonds_to_form": ["Br160–H159"], "bonds_to_break": ["Ge10–H159"], "bonds_free_to_break_or_stay": ["Si11–Br160"]}, "outcome": "No saddle was found. The atoms were dragged into the product's bonding, and fell out of it when they were let go. So as far as it was followed, the step needs only the rise to the products apart. The rest of the way to the gas wasn't calculated.", "values": [{"quantity": "rise with no saddle", "definition": "The energy of the products apart less that of the surface before the step. r²SCAN+rVV10 found no saddle on the way. The other methods didn't test for one.", "eV": {"r²SCAN+rVV10": 2.98, "HSE06-D3(BJ)": 3.04, "rev-vdW-DF2": 2.94, "RPBE": 2.51}, "agreement": "The slab's 3 methods with dispersion span 0.10 eV, or 3% of r²SCAN+rVV10's value.", "zero_point_term_to_add_eV": {"r²SCAN+rVV10": -0.07}}, {"quantity": "reaction energy", "definition": "The energy of the products apart less that of the surface before the step. It's negative where the step releases energy. The surface after is the lowest of 3 relaxed forms.", "eV": {"r²SCAN+rVV10": 2.98, "HSE06-D3(BJ)": 3.04, "rev-vdW-DF2": 2.94, "RPBE": 2.51}, "agreement": "The slab's 3 methods with dispersion agree on the sign, and span 0.10 eV, or 3% of r²SCAN+rVV10's value. RPBE, without dispersion, has the same sign as r²SCAN+rVV10.", "zero_point_term_to_add_eV": {"r²SCAN+rVV10": -0.07}}], "notes": ["HSE06-D3(BJ)'s exact exchange is on VASP's coarser grid (PRECFOCK = Fast). "], "states": {"about": "All of these are r²SCAN+rVV10's, unless a key names another method. An atom's number is its place in the cell, and a bonded neighbour is any atom within about 1.3 times the sum of the covalent radii, which at a saddle can be a mere contact. Energies count from the surface before the step, with any arriving gas far away. Stiff vibrations are the harmonic ones above 1300 cm⁻¹, of the atoms around the reacting bonds alone. An atom's moment is that within its Voronoi cell. A slab's gap and edges are those of the whole thin slab at its k-points, surface states and underside included, so they aren't the material's own. Those points omit Γ, so they can overstate even the slab's gap, and serve only to compare states. Where a molecule has no bound empty level, its LUMO is a state of its box. The dipole is the whole cell's, and is positive where its positive end is on top. Bader's charges are left out where their basins were doubtful, and on a slab with covalent bonds between like atoms, where their signs can mislead. Hirshfeld's are on another scale, and are usually several times smaller. ", "in_order": [{"state": "the surface before the step", "is": "a minimum", "energy_eV": 0.0, "lengths_Å": {"Br160–H159": 3.93, "Ge10–H159": 1.54, "Si11–Br160": 2.25}, "stiff_vibrations_per_cm": [2073, 2159, 2164], "bonded_neighbours_Å": {"Ge10": "H159 1.54, Si26 2.39, Si22 2.39, Si9 2.45", "Si11": "Br160 2.25, Si27 2.35, Si23 2.35, Si12 2.41", "H159": "Ge10 1.54", "Br160": "Si11 2.25"}, "hirshfeld_charges_e": {"Ge10": 0.05, "Si11": 0.08, "H159": -0.06, "Br160": -0.1}, "gap_eV": {"r²SCAN+rVV10": 1.97, "HSE06-D3(BJ)": 2.4}, "band_edges_from_the_vacuum_eV": {"r²SCAN+rVV10": {"highest_filled": -5.48, "lowest_empty": -3.51}, "HSE06-D3(BJ)": {"highest_filled": -5.72, "lowest_empty": -3.32}}, "dipole_e_Å": 0.08}, {"state": "the path's start", "is": "a minimum", "energy_eV": 0.0, "lengths_Å": {"Br160–H159": 3.92, "Ge10–H159": 1.54, "Si11–Br160": 2.25}}, {"state": "the path's end", "is": "no minimum, but the point to which the atoms were dragged", "energy_eV": 2.86, "lengths_Å": {"Br160–H159": 1.42, "Ge10–H159": 3.84, "Si11–Br160": 4.08}}, {"state": "the surface after the step", "is": "a minimum", "stiff_vibrations_per_cm": [2158, 2161], "bonded_neighbours_Å": {"Ge10": "Si26 2.40, Si22 2.40, Si9 2.45", "Si11": "Si23 2.34, Si27 2.34, Si12 2.40"}, "hirshfeld_charges_e": {"Ge10": 0.01, "Si11": 0.01}, "moments_muB": {"cell": 0.0, "Si11": 0.67, "Ge10": -0.6}, "gap_eV": {"r²SCAN+rVV10": 1.02, "HSE06-D3(BJ)": 1.39}, "band_edges_from_the_vacuum_eV": {"r²SCAN+rVV10": {"highest_filled": -5.13, "lowest_empty": -4.11}, "HSE06-D3(BJ)": {"highest_filled": -5.31, "lowest_empty": -3.92}}, "dipole_e_Å": 0.19}, {"state": "the leaving gas", "is": "a molecule of HBr", "lengths_Å": {"Br160–H159": 1.42}, "stiff_vibrations_per_cm": [2650], "bonded_neighbours_Å": {"H159": "Br160 1.42", "Br160": "H159 1.42"}, "hirshfeld_charges_e": {"H159": 0.09, "Br160": -0.09}, "homo_lumo_gap_eV": {"r²SCAN+rVV10": 6.77, "HSE06-D3(BJ)": 7.31}}]}, "structures": {"about": "Positions in Å of the reacting groups and the atoms that hold them, with the vacuum along +z. The slab is periodic in its plane, so two bonded atoms may be printed a cell apart. The minima and saddles are r²SCAN+rVV10's.", "the path's start": "Si9 0.69 7.69 14.99; Ge10 3.13 7.69 15.03; Si11 8.41 7.69 14.93; Si12 10.82 7.69 14.97; Si22 3.74 5.74 13.76; Si23 7.79 5.75 13.75; Si26 3.74 9.63 13.76; Si27 7.79 9.62 13.75; H159 3.69 7.69 16.46; Br160 7.57 7.69 17.02", "the surface after the step": "Si9 0.67 7.69 14.99; Ge10 3.13 7.69 15.01; Si11 8.43 7.69 14.93; Si12 10.82 7.69 14.97; Si22 3.75 5.74 13.76; Si23 7.79 5.76 13.76; Si26 3.75 9.63 13.76; Si27 7.79 9.62 13.76"}, "run_times": ["relaxations with the learned potential PET-MAD and D3(BJ) (160 atoms): 37 s on 8 vCPUs (AMD EPYC).", "search for the step's paths with the learned potential PET-MAD and D3(BJ) (160 atoms): 632 s on 16 vCPUs (AMD EPYC).", "r²SCAN+rVV10 relaxation in VASP, with the learned potential PET-MAD choosing the steps, 4 runs (158 to 160 atoms): 1,188 to 7,148 s each on 32 vCPUs (AMD EPYC, Intel Xeon).", "r²SCAN+rVV10 single point in VASP, after a rough start in RPBE, 7 runs (158 to 160 atoms): 798 to 9,157 s each on 32 vCPUs (AMD EPYC, Intel Xeon).", "r²SCAN+rVV10 search for saddles and their ends in VASP, with the learned potential PET-MAD choosing the steps (160 atoms): 35,307 s on 32 vCPUs (AMD EPYC).", "r²SCAN+rVV10 relaxation of a molecule in VASP, with the learned potential PET-MAD choosing the steps (2 atoms): 54 s on 8 vCPUs (Intel Xeon).", "r²SCAN+rVV10 single point of a molecule in VASP, after a rough start in RPBE (2 atoms): 93 s on 8 vCPUs (Intel Xeon).", "rev-vdW-DF2 single point of a molecule in VASP, after a rough start in RPBE (2 atoms): 31 s on 8 vCPUs (AMD EPYC).", "RPBE single point of a molecule in VASP, after a rough start in RPBE (2 atoms): 11 s on 8 vCPUs (Intel Xeon).", "HSE06-D3(BJ) single point of a molecule in VASP, after a rough start in RPBE (2 atoms): 24 s on 8 vCPUs (AMD EPYC).", "rev-vdW-DF2 single point in VASP, after a rough start in RPBE, 2 runs (158 to 160 atoms): 436 to 926 s each on 16 vCPUs (AMD EPYC, Intel Xeon).", "RPBE single point in VASP, after a rough start in RPBE, 2 runs (158 to 160 atoms): 294 to 848 s each on 16 vCPUs (AMD EPYC, Intel Xeon).", "HSE06-D3(BJ) single point in VASP, after a rough start in RPBE, 2 runs (158 to 160 atoms): 2,965 to 3,637 s each on 32 vCPUs (AMD EPYC, Intel Xeon).", "r²SCAN+rVV10 force constants by finite differences in VASP, 2 runs (158 to 160 atoms): 8,791 to 19,059 s each on 32 vCPUs (AMD EPYC).", "r²SCAN+rVV10 force constants by finite differences in VASP (2 atoms): 250 s on 8 vCPUs (Intel Xeon)."]}